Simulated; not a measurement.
{"formula": "CeRhIn5", "space_group": "P4/mmm", "property": "magnetic ground state among collinear orders", "method": {"name": "r²SCAN", "program": "dft", "known_error": "On compounds of Ce, Yb and the actinides in our tests, it told rightly whether a magnet has a net moment or is an antiferromagnet in 29 of 41, and gave moments to 30 of 43 that have no magnetic order."}, "notes": ["The moments are spins alone, and a site's is that within a sphere whose radius is about 0.4 of its atom's shortest bond.", "r²SCAN leaves the 4f electron of trivalent Ce at the Fermi level, which can make an insulator a metal. A partly filled 4f shell has several states in r²SCAN, and a calculation can end in one that is up to 0.1 eV per atom above the lowest.", "r²SCAN can give a metal moments that are too large, or that the real one lacks, and can choose the wrong order.", "The moment on Ce is the spin alone, without the orbital moment, which opposes the spin and is usually larger."], "caution": "Some of these results are doubtful; see the notes after them.", "structure": {"cell": {"a": 4.686, "c": 7.53}, "sites": [["Ce", "1a", 0, 0, 0], ["Rh", "1b", 0, 0, 0.5], ["In", "1c", 0.5, 0.5, 0], ["In", "4i", 0, 0.5, 0.3051]], "relaxed_in": "r²SCAN", "starting_structure": "a calculated one from the Materials Project"}, "values": {"magnetic_order": "antiferromagnetic", "kind_of_order_is_decided_in_this_method": true, "net_moment_μB_per_formula_unit": 0.0, "site_moments_μB": {"Ce": [0.96, -0.96]}, "list_of_orders": [{"order": "the ground state's order (spins opposed in all of the Ce–Ce pairs at 4.69 Å and all at 7.53 Å)", "energy_meV_per_magnetic_atom": -11.8}, {"order": "spins opposed in all of the Ce–Ce pairs at 4.69 Å and none at 7.53 Å", "energy_meV_per_magnetic_atom": -5.4}, {"order": "spins opposed in half of the Ce–Ce pairs at 4.69 Å and all at 7.53 Å", "energy_meV_per_magnetic_atom": -5.3}, {"order": "spins opposed in none of the Ce–Ce pairs at 4.69 Å and all at 7.53 Å", "energy_meV_per_magnetic_atom": -2.4}, {"order": "parallel spins", "energy_meV_per_magnetic_atom": 0}]}, "measured": ["The measured magnetic order of its Ce atoms is antiferromagnetic, helical, k = (1/2, 1/2, 0.297), at 1.4 K, by neutron diffraction, on a single crystal (Bao et al., arXiv:cond-mat/0010196, 2000).", "The measured ordered moment of its Ce atoms is 0.54 μB, at 1.5 K, by neutron diffraction, on a single crystal (Fobes et al., arXiv:1701.05488, 2017). In Ce the orbital moment opposes the spin and is often the larger, so the measured moment can't be compared with a calculated spin, and any nearness of the two is chance.", "A real order can be non-collinear, or repeat over a longer distance than any of the few arrangements that are calculated.", "An ordered moment that is measured by neutrons includes the orbital part, and in an antiferromagnet is lowered by zero-point fluctuations of the spins, while a calculated one is the spin within a sphere."], "ground_state": {"method": "r²SCAN", "program": "dft", "energy_above_hull_meV_per_atom": 0}, "notes_on_the_results": {"notes": ["By their coarse meshes of k-points, the list's energies can be several meV off.", "Spins are opposed in all of the Ce–Ce pairs at 4.69 Å and in none at 6.63 Å. The spins form alternating (111) layers, 3.0 Å apart.", "This is the lowest state found from seven collinear starts. The list's distances and energies, per Ce, are from rougher runs with fewer k-points, on the structure relaxed from parallel spins. With the full k-points, and relaxed only where that promised a gain, this state lies 11.6 meV per Ce below parallel spins. Relaxing this order promised next to no gain, so its structure is the one to which the parallel start relaxed. The list leaves out further states, from +0.4 up."]}}